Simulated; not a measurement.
{"material": "amorphous Si₀.₉B₀.₁O₀.₇₈N₀.₇₈ on 4H-SiC", "family": "amorphous insulators on GaN and silicon carbide", "design": {"channel": "4H-SiC", "host": "Si", "guest": "B", "share": 0.1, "nitrogen": 0.5}, "what": "one cell of amorphous Si₀.₉B₀.₁O₀.₇₈N₀.₇₈", "formula": "B5N39O39Si45", "method": "Quenched from the melt with the learned potential PET-MAD, which also gave the vibrations, and relaxed with its cell in r²SCAN (our DFT code). The gap with vibrations is from one snapshot, so its difference from the gap at rest is noisy. A gap is at Γ. It passes over one filled level for every 20 anions, and up to as many empty ones that are spread over fewer than ten atoms. The optical permittivity is from r²SCAN in VASP.", "check_against_measurements": {"summary": "Barriers for holes were compared with 18 photoemission values from three groups, mostly of simple oxides on GaN. A change of insulator within one group's values was 0.63 eV off, against 1.03 eV for predicting no change, but among the metal oxides alone it was hardly better than predicting no change. Barriers for electrons failed the same check (1.6 eV off, no better than no change), and oxynitrides, the interface's own dipole and the other properties are unchecked.", "properties": {"barrier for holes": {"bar": "missed, with an error in a change of 0.63 eV, where 0.5 was allowed and predicting no change gives 1.03", "least_change_taken_as_resolved": "0.65 eV"}}, "failed": {"barrier for electrons": "an error in a change of 1.63 eV, against a bar of 0.50 and 1.60 for predicting no change"}}, "known_limit": "Against 12 measured cases on GaN and SiC, ten of this method's conduction edges were within about 0.8 eV, as often high as low. MgO's was about 3 eV too low, and that of an oxide of Al and Ti 1.5 eV too high. So a change in the barrier for electrons between insulators was no better than predicting none.", "caveats": ["By our own rule, a cell is partly crystallised if its cations' strongest Bragg peak is over half a perfect crystal's. Glassy ones have 0.15 to 0.4 of it, and some lie between.", "The hybrid's gaps of these glasses can miss those of real films by about 2 eV either way. Silica's is 9.9 eV against a measured 8.9 (Afanas'ev and Stesmans, 2000), and MgO's barriers on GaN are 2.3 eV for holes and 0.1 for electrons, against a measured 1.2 and 2.8 (Supardan and colleagues, 2019)."], "quench_ps": 13.8, "partly_crystallised": false, "density_g_cm3": 2.482, "optical_permittivity_zz": 2.847, "gap_ev": {"r2scan": 3.143, "hse06": 4.059, "dielectric_dependent_pbe0": 5.714, "dielectric_dependent_pbe0_with_vibrations": 5.521}, "cations": {"B": {"anions_around": 3.0, "median_bond_angstrom": 1.453}, "Si": {"anions_around": 3.978, "median_bond_angstrom": 1.694}}, "largest_force_left_ev_angstrom": 0.033, "structure_from_learned_potential": {"lattice_angstrom": [[11.873, 0.0, 0.0], [0.0, 11.873, 0.0], [0.0, 0.0, 11.873]], "sites_fractional": [["Si", 0.4899, 0.0273, 0.3808], ["Si", 0.4692, 0.9029, 0.8184], ["Si", 0.5588, 0.4114, 0.676], ["N", 0.3178, 0.6479, 0.9682], ["N", 0.1591, 0.8787, 0.4012], ["N", 0.3553, 0.5396, 0.6143], ["B", 0.9343, 0.5684, 0.7953], ["N", 0.0205, 0.3121, 0.6666], ["N", 0.5422, 0.3038, 0.3064], ["N", 0.2005, 0.6275, 0.7676], ["Si", 0.0099, 0.8424, 0.4023], ["Si", 0.2462, 0.7251, 0.8696], ["O", 0.8964, 0.0997, 0.9409], ["N", 0.5299, 0.6667, 0.9854], ["Si", 0.2067, 0.6539, 0.2288], ["Si", 0.8314, 0.7531, 0.8791], ["Si", 0.6916, 0.0057, 0.7077], ["O", 0.3654, 0.4141, 0.9774], ["Si", 0.3977, 0.3179, 0.8842], ["O", 0.7724, 0.5579, 0.376], ["Si", 0.7349, 0.6107, 0.6819], ["Si", 0.3957, 0.4576, 0.4924], ["N", 0.8298, 0.9768, 0.7477], ["Si", 0.2828, 0.0481, 0.6764], ["N", 0.1695, 0.2009, 0.0994], ["N", 0.7375, 0.3985, 0.2077], ["O", 0.1643, 0.4988, 0.9615], ["O", 0.748, 0.7466, 0.989], ["Si", 0.5418, 0.2685, 0.4442], ["N", 0.3846, 0.7845, 0.8444], ["N", 0.5515, 0.9458, 0.7037], ["Si", 0.8999, 0.3771, 0.7223], ["N", 0.9347, 0.5378, 0.2156], ["O", 0.5428, 0.9761, 0.499], ["N", 0.9277, 0.8564, 0.9132], ["Si", 0.3435, 0.1163, 0.9071], ["O", 0.2941, 0.0412, 0.0059], ["N", 0.7513, 0.0126, 0.5728], ["N", 0.5731, 0.8822, 0.9192], ["N", 0.5081, 0.7177, 0.2304], ["N", 0.4344, 0.1573, 0.4014], ["Si", 0.1296, 0.2692, 0.7525], ["Si", 0.2656, 0.6373, 0.6433], ["O", 0.3935, 0.0396, 0.5998], ["O", 0.8074, 0.0418, 0.1835], ["Si", 0.6336, 0.7415, 0.9143], ["Si", 0.8017, 0.6807, 0.4251], ["Si", 0.7136, 0.0815, 0.4547], ["N", 0.4358, 0.3792, 0.7564], ["B", 0.4211, 0.6986, 0.938], ["B", 0.0151, 0.7736, 0.8892], ["Si", 0.941, 0.2306, 0.9271], ["O", 0.9761, 0.1686, 0.2439], ["N", 0.9342, 0.7245, 0.37], ["O", 0.0134, 0.4833, 0.8114], ["O", 0.673, 0.1314, 0.7594], ["O", 0.0666, 0.2478, 0.8722], ["O", 0.0889, 0.7015, 0.1713], ["Si", 0.3767, 0.4736, 0.2516], ["O", 0.2392, 0.7419, 0.5672], ["O", 0.7732, 0.6749, 0.5619], ["Si", 0.2627, 0.1054, 0.1269], ["Si", 0.0109, 0.6357, 0.2723], ["O", 0.1403, 0.127, 0.3792], ["O", 0.9573, 0.2867, 0.0529], ["N", 0.5043, 0.4844, 0.17], ["Si", 0.9299, 0.9911, 0.8589], ["Si", 0.9425, 0.228, 0.5803], ["N", 0.2059, 0.3952, 0.7543], ["Si", 0.1484, 0.5011, 0.8267], ["Si", 0.6774, 0.0103, 0.1926], ["N", 0.9613, 0.0821, 0.603], ["O", 0.1298, 0.7872, 0.9021], ["O", 0.428, 0.8809, 0.1002], ["O", 0.3296, 0.3417, 0.261], ["Si", 0.604, 0.3756, 0.1963], ["N", 0.5214, 0.3802, 0.5357], ["Si", 0.4091, 0.8203, 0.2244], ["O", 0.3608, 0.0153, 0.8053], ["Si", 0.1587, 0.853, 0.5413], ["Si", 0.5106, 0.1744, 0.0705], ["N", 0.4629, 0.1931, 0.9358], ["Si", 0.0548, 0.231, 0.349], ["Si", 0.8088, 0.5033, 0.2527], ["O", 0.2892, 0.7628, 0.2385], ["O", 0.0818, 0.3315, 0.2617], ["Si", 0.1368, 0.9976, 0.3235], ["N", 0.8477, 0.5225, 0.7239], ["Si", 0.285, 0.5182, 0.0249], ["B", 0.8594, 0.02, 0.635], ["O", 0.8277, 0.1047, 0.3879], ["Si", 0.0569, 0.2612, 0.1418], ["N", 0.187, 0.1536, 0.6831], ["Si", 0.8989, 0.0606, 0.2804], ["O", 0.6441, 0.1914, 0.4912], ["N", 0.7145, 0.7128, 0.7911], ["N", 0.9481, 0.6737, 0.85], ["O", 0.309, 0.355, 0.547], ["Si", 0.415, 0.2373, 0.2787], ["O", 0.6316, 0.039, 0.3301], ["O", 0.6162, 0.5393, 0.6716], ["Si", 0.3206, 0.407, 0.6741], ["N", 0.2786, 0.5414, 0.1655], ["O", 0.1355, 0.6108, 0.3404], ["O", 0.2183, 0.0063, 0.2145], ["O", 0.0201, 0.8332, 0.5441], ["N", 0.6524, 0.874, 0.1618], ["Si", 0.5478, 0.6144, 0.1325], ["N", 0.8173, 0.2849, 0.6267], ["O", 0.9779, 0.2643, 0.4523], ["N", 0.8476, 0.2973, 0.8386], ["B", 0.4947, 0.9858, 0.6024], ["O", 0.7108, 0.7684, 0.3617], ["O", 0.2861, 0.2307, 0.8573], ["Si", 0.5544, 0.9177, 0.0599], ["O", 0.6837, 0.6382, 0.169], ["O", 0.5825, 0.285, 0.0932], ["N", 0.3861, 0.5284, 0.3783], ["N", 0.5912, 0.0559, 0.0876], ["Si", 0.7435, 0.2489, 0.7468], ["O", 0.4316, 0.9245, 0.3153], ["N", 0.057, 0.0105, 0.8124], ["Si", 0.0796, 0.0452, 0.6839], ["Si", 0.6484, 0.7542, 0.2409], ["N", 0.9913, 0.9595, 0.3151], ["O", 0.6441, 0.3403, 0.7513], ["N", 0.1881, 0.9526, 0.6343], ["N", 0.3989, 0.1529, 0.1644]]}, "structure_after_r2scan": {"lattice_angstrom": [[11.915, -0.051, 0.052], [-0.051, 11.769, 0.13], [0.052, 0.13, 11.872]], "sites_fractional": [["Si", 0.4864, 0.0213, 0.3837], ["Si", 0.469, 0.9051, 0.8207], ["Si", 0.559, 0.4105, 0.6744], ["N", 0.3178, 0.6446, 0.9697], ["N", 0.1598, 0.8785, 0.399], ["N", 0.3597, 0.5423, 0.6135], ["B", 0.9345, 0.5683, 0.7947], ["N", 0.0188, 0.3178, 0.6602], ["N", 0.5392, 0.3004, 0.3069], ["N", 0.2053, 0.6289, 0.7691], ["Si", 0.0122, 0.8408, 0.408], ["Si", 0.247, 0.7248, 0.8723], ["O", 0.9011, 0.0955, 0.9365], ["N", 0.5293, 0.6669, 0.9869], ["Si", 0.2048, 0.6494, 0.2306], ["Si", 0.832, 0.7522, 0.881], ["Si", 0.6936, 0.0017, 0.7074], ["O", 0.3622, 0.411, 0.9777], ["Si", 0.397, 0.317, 0.8842], ["O", 0.7709, 0.5537, 0.384], ["Si", 0.7346, 0.6122, 0.6837], ["Si", 0.3965, 0.4595, 0.4922], ["N", 0.8322, 0.9737, 0.745], ["Si", 0.2874, 0.0618, 0.6709], ["N", 0.1688, 0.2024, 0.0913], ["N", 0.7343, 0.3978, 0.213], ["O", 0.1618, 0.4963, 0.9625], ["O", 0.7467, 0.7501, 0.9902], ["Si", 0.5375, 0.2655, 0.4454], ["N", 0.3851, 0.7856, 0.8468], ["N", 0.5517, 0.9463, 0.7058], ["Si", 0.8984, 0.3788, 0.717], ["N", 0.9346, 0.5325, 0.2266], ["O", 0.5296, 0.965, 0.503], ["N", 0.9292, 0.8543, 0.9154], ["Si", 0.3445, 0.1145, 0.9067], ["O", 0.294, 0.0394, 0.0071], ["N", 0.7519, 0.0107, 0.5708], ["N", 0.5735, 0.8854, 0.9205], ["N", 0.5067, 0.7152, 0.2319], ["N", 0.4316, 0.1514, 0.4023], ["Si", 0.1262, 0.274, 0.7459], ["Si", 0.2724, 0.6408, 0.6452], ["O", 0.4088, 0.0701, 0.6127], ["O", 0.8066, 0.0412, 0.187], ["Si", 0.6334, 0.7438, 0.9155], ["Si", 0.8014, 0.6793, 0.4273], ["Si", 0.7134, 0.083, 0.4538], ["N", 0.4363, 0.3802, 0.7562], ["B", 0.421, 0.6968, 0.9397], ["B", 0.0154, 0.7717, 0.8907], ["Si", 0.9405, 0.2289, 0.922], ["O", 0.9778, 0.1687, 0.2409], ["N", 0.9355, 0.7226, 0.3755], ["O", 0.0146, 0.4843, 0.8079], ["O", 0.6757, 0.1277, 0.7586], ["O", 0.0653, 0.2469, 0.866], ["O", 0.0872, 0.6981, 0.1748], ["Si", 0.3736, 0.471, 0.253], ["O", 0.249, 0.7496, 0.5711], ["O", 0.7724, 0.6783, 0.5635], ["Si", 0.2612, 0.1076, 0.124], ["Si", 0.0107, 0.6326, 0.2789], ["O", 0.1406, 0.1307, 0.3762], ["O", 0.9563, 0.2852, 0.0472], ["N", 0.5006, 0.4824, 0.1709], ["Si", 0.9338, 0.9876, 0.855], ["Si", 0.9424, 0.232, 0.5745], ["N", 0.2054, 0.3982, 0.7534], ["Si", 0.1484, 0.502, 0.8275], ["Si", 0.6765, 0.0098, 0.1948], ["N", 0.962, 0.0849, 0.5986], ["O", 0.1299, 0.783, 0.9058], ["O", 0.4289, 0.8803, 0.1007], ["O", 0.3265, 0.3379, 0.2683], ["Si", 0.6016, 0.3756, 0.1976], ["N", 0.5212, 0.3797, 0.5344], ["Si", 0.408, 0.8175, 0.2247], ["O", 0.3599, 0.0146, 0.807], ["Si", 0.1657, 0.8569, 0.5398], ["Si", 0.5104, 0.1768, 0.0709], ["N", 0.4631, 0.1926, 0.9363], ["Si", 0.0564, 0.2352, 0.3431], ["Si", 0.8088, 0.4974, 0.2629], ["O", 0.2877, 0.7593, 0.2375], ["O", 0.0824, 0.3346, 0.2509], ["Si", 0.1348, 0.0001, 0.3231], ["N", 0.8478, 0.5238, 0.7236], ["Si", 0.2818, 0.5137, 0.0265], ["B", 0.861, 0.0188, 0.6321], ["O", 0.826, 0.1121, 0.386], ["Si", 0.0567, 0.261, 0.1346], ["N", 0.1862, 0.1612, 0.6785], ["Si", 0.8979, 0.0618, 0.2824], ["O", 0.6386, 0.1872, 0.4933], ["N", 0.7153, 0.7121, 0.7936], ["N", 0.9466, 0.6726, 0.85], ["O", 0.3086, 0.357, 0.5492], ["Si", 0.4123, 0.2333, 0.28], ["O", 0.631, 0.0345, 0.3347], ["O", 0.6167, 0.5396, 0.6708], ["Si", 0.3214, 0.4091, 0.675], ["N", 0.2742, 0.5367, 0.167], ["O", 0.1346, 0.6061, 0.3448], ["O", 0.2146, 0.0078, 0.213], ["O", 0.028, 0.8313, 0.5495], ["N", 0.6518, 0.8735, 0.1635], ["Si", 0.5461, 0.6136, 0.1335], ["N", 0.8169, 0.2861, 0.6219], ["O", 0.9807, 0.2706, 0.4462], ["N", 0.8473, 0.2953, 0.8337], ["B", 0.4951, 0.9935, 0.6077], ["O", 0.7118, 0.7651, 0.3602], ["O", 0.2878, 0.2289, 0.8539], ["Si", 0.5553, 0.919, 0.0614], ["O", 0.681, 0.6365, 0.1699], ["O", 0.5823, 0.2884, 0.0926], ["N", 0.3839, 0.5296, 0.3765], ["N", 0.5911, 0.0583, 0.091], ["Si", 0.7436, 0.2476, 0.7435], ["O", 0.4298, 0.9208, 0.3152], ["N", 0.0591, 0.0019, 0.8016], ["Si", 0.0834, 0.0478, 0.6758], ["Si", 0.6468, 0.7509, 0.2419], ["N", 0.9892, 0.9614, 0.322], ["O", 0.6436, 0.3377, 0.7488], ["N", 0.1984, 0.9641, 0.6219], ["N", 0.3967, 0.1548, 0.1633]]}, "run_times": ["r²SCAN and HSE06 on the channel's crystal in our DFT code (8 atoms): 8 s on 16 vCPUs (Intel Xeon).", "melt, quench and vibrations of the glass with PET-MAD, 6 runs (128 atoms): 1,147 to 2,324 s each on 4 vCPUs (AMD EPYC, Intel Xeon).", "r²SCAN relaxation of the glass in our DFT code, 6 runs (128 atoms): 205 to 274 s each on 16 vCPUs (AMD EPYC, Intel Xeon).", "levels of the glass in our DFT code, once with HSE06 and twice with dielectric-dependent PBE0, 6 runs (128 atoms): 194 to 279 s each on 16 vCPUs (AMD EPYC, Intel Xeon).", "melt and quench of the insulator on the channel with PET-MAD, 10 runs (303 atoms): 920 to 2,549 s each on 16 vCPUs (AMD EPYC, Intel Xeon).", "r²SCAN relaxation of the stack in our DFT code, 10 runs (399 atoms): 136 to 517 s each on 16 vCPUs (AMD EPYC, Intel Xeon)."]}